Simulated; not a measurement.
{"formula": "SrS", "space_group": "Fm-3m", "property": "the optical frequencies, with the atoms that move in each", "method": {"name": "lattice dynamics at Γ, starting from the crystal as relaxed in AM05", "program": "VASP 6.6.1", "run_in": "AM05", "as_run": ["VASP calculated the vibrations at Γ from displacements in AM05, for the relaxed crystal."], "in_general": "The harmonic frequencies at the zone centre of the primitive cell are calculated in the ground state's own method and magnetic order, for a metal or an insulator. They leave out the longitudinal shift, anharmonicity and the rest of the zone, so they can't show that a crystal is stable. Against 15 or more crystals' measurements, r²SCAN's and HSE06's highest frequency was typically 2 or 3% off, more if soft. Our DFT code gives the force constants, or VASP the forces on displaced atoms, from which our own scripts take them. The scripts impose the crystal's symmetry and the acoustic sum rule, and find the modes."}, "notes": ["VASP calculated the vibrations at Γ from displacements in AM05, for the relaxed crystal."], "values": {"lowest_optical_vibration_at_Γ_in_cm⁻¹": 177, "highest_vibration_at_Γ_without_the_longitudinal_shift_in_cm⁻¹": 177}, "structure": {"cell": {"a": 5.998}, "sites": [["Sr", "4a", 0, 0, 0], ["S", "4b", 0.5, 0.5, 0.5]], "relaxed_in": "AM05", "starting_structure": "a measured one from the Crystallography Open Database"}, "notes_on_the_results": {"notes": ["Optical vibrations at Γ in cm⁻¹: 177 (×3). Its kinetic energy is 73% S and 27% Sr. In a polar crystal these are the transverse frequencies.", "Each element's frequency in cm⁻¹, if one of its atoms moved in every primitive cell, all in step, with the other atoms held, as a root mean square over sites and directions: Sr 92 and S 152. The root mean square of all the frequencies at Γ, with the three acoustic ones as zero, is 125 cm⁻¹."]}, "run_times": {"this_calculation": ["VASP, AM05 forces in one displaced cell for Γ phonons, 2 runs (2 atoms, 7×7×7 k-mesh): 27 to 33 s each on 16 vCPUs (AMD EPYC)."]}}